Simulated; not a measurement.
{"formula": "NaGdRhH6", "space_group": "F-43m", "property": "optical response and colour of a metal", "method": {"name": "r²SCAN", "program": "dft", "known_error": "In our tests on 21 metals, its reflectance near 633 nm missed the measured one by 4 percentage points in the median, but by 19 to 28 in copper, TiN and AuAl₂, and in an earlier test by 38 in VN."}, "notes": ["The spectrum is that of independent particles, without local fields or spin–orbit coupling. The free electrons' damping isn't calculated, but taken as 0.1 eV. The transitions between bands are smeared by 0.1 eV, and their lifetimes, which would smooth peaks and dips, are left out.", "A reflectance is a flat surface's at normal incidence, and the colour is that of its mirror reflection in daylight. They and ε are means over polarisations. The film is free-standing and has that mean ε, and the sunlight is AM1.5G. The sphere is far smaller than the wavelength, and a value for a range is a mean over photon energy. The dip is the lowest clear local minimum from 390 to 750 nm, and its place is only rough.", "The lowest plasmon is taken as the first energy at which ε₁ rises through zero with an ε₂ under 2, or under 5 if that zero is sharp. The strongest peak of energy loss can lie far higher. Over 8 eV ε₁ often grazes zero, so the plasmon can be many eV wide, and another zero could have counted. Its energy hasn't been tested against measurement.", "The remaining notes are on the crystal's structure and ground state.", "r²SCAN can choose the wrong magnetic order in a metal."], "caution": "Some of these results are doubtful; see the notes after them.", "structure": {"cell": {"a": 7.068}, "sites": [["Na", "4a", 0, 0, 0], ["Gd", "4b", 0.5, 0.5, 0.5], ["Rh", "4c", 0.25, 0.25, 0.25], ["H", "24g", 0.01, 0.25, 0.25]], "relaxed_in": "r²SCAN", "starting_structure": "a calculated one, made by putting other elements into a structure from the Materials Project or the Crystallography Open Database and relaxing it with the learned potential PET-OMat"}, "values": {"unscreened_plasma_energy_of_free_electrons_eV": 2.79, "lowest_plasmon_eV": 13.15, "interband_onset_eV": null, "reflectance_percent": {"450 nm": 9, "550 nm": 9, "633 nm": 21, "650 nm": 22}, "permittivity_at_633_nm": {"ε1": 0.3, "ε2": 2.8}, "dip_in_reflectance": {"wavelength_nm": 510, "reflectance_percent": 6}, "interband_ε2": {"0.5 eV": 8.0, "0.75 eV": 11, "1 eV": 6.1, "1.25 eV": 9.9, "1.5 eV": 6.0, "2 eV": 2.6, "3 eV": 1.4, "5 eV": 6.2}, "colour_CIELAB": {"L*": 40, "a*": 22, "b*": 8, "C*": 23}, "sunlight_absorbed_by_an_opaque_piece_percent": 69, "daylight_through_a_10_nm_film_percent": 83, "width_of_hyperbolic_range_eV": null, "absorption_of_a_small_sphere_in_water_um2_per_um3": {"400 to 700 nm": 15, "700 to 1350 nm": 20}, "mean_interband_ε2_from_800_to_2500_nm": 9.0}, "ground_state": {"method": "r²SCAN", "program": "dft", "energy_above_hull_meV_per_atom": 2, "magnetic_order": "antiferromagnetic", "kind_of_order_is_decided_in_this_method": false}, "notes_on_the_results": {"notes": ["The mean ε₁ first rises through zero at 1.01 eV, but with an ε₂ of 7.0 that is too damped to count as a plasmon. The lowest zero that is sharp, or has little loss, is the plasmon at 13.15 eV.", "Up to 8 eV, the mean ε₂ of the transitions between bands has local peaks of 14 at 0.7 eV, 9.9 at 1.3 eV, 1.4 at 2.9 eV and 8.2 at 5.8 eV. It is already over 1 at 0.3 eV, the lowest energy that is looked at, so no onset is given. But it falls under 1 higher up. Counting only energies below 5 eV, it stays there longest from 3.14 eV, and that stretch ends at 4.25 eV. A clear window, in which it stays under 1 just above the plasmon, is looked for only where the plasmon lies under 5 eV.", "Between 0.5 and 5 eV, a small sphere of it in water absorbs with its most prominent peak at 1.64 eV, where its cross-section for each volume is 39 μm² per μm³ and ε is −2.1 + 3.6i for the polarisation that absorbs most. The sphere's plasmon needs ε₁ near −3.5 and a small ε₂.", "From 7.03 eV to 7.08 eV, ε₁ is negative for one polarisation and positive for another. But to count as hyperbolic it has to be larger in size than ε₂ in both, and no such range is 0.05 eV wide. Within that stretch it comes nearest at 7.04 eV, where ε is −0.12 + 5.0i along c and 0.14 + 4.9i at 34° from b.", "These are the figures of the magnetic order that is given, and can change much with that order. The plasma energy and colour can be far off if the moments are false. Its magnetic order, with its orbitals, has less symmetry than the structure, and so adds to any difference between polarisations. Domains, or warmth, would average that part out. r²SCAN misplaces the f levels of Gd, so the transitions from or to them are unreliable.", "The order of its spins splits polarisations that the structure makes alike, so its contrast between polarisations and any hyperbolic range may owe something to that order, and aren't given as values.", "The remaining notes are on the crystal's structure and ground state.", "The magnetic order is undecided, since the lowest states are too close to rank with confidence."]}, "run_times": {"this_property": ["r²SCAN single point with independent-particle optics (18 atoms, 512 k-points, 146 bands, k·p interpolation between the k-points, spin-polarised): 2.3 min on 16 vCPUs (Intel Xeon)."]}}